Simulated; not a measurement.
{"material": "amorphous SiO₂/largely crystalline HfO₂ with an oxide layer of 75% Tb and 25% Pr", "family": "dipole layers between amorphous silica and largely crystalline hafnia", "design": {"dopant": "Pr", "codopant": "Tb", "share": 75}, "added_cations_1e14_per_cm2": {"Pr": 1.81, "Tb": 5.44}, "method": "Learned potentials made this structure. NEP89 quenched the two films, and PET-MAD relaxed them, and then, with every mass set to 25 u, melted the middle of the stack at 5000 K, held it at 3200 K for 4.5 ps, cooled it to 1400 K in 9 ps and then to 100 K, and relaxed it. r²SCAN in our DFT code at 500 eV (PAW, Γ point, dipole correction) then relaxed it for up to 12 steps, towards 0.12 eV/Å. Atoms tagged 0 stayed where the potentials put them, and those tagged 2 moved as one body. The undoped stacks' and crystalline oxides' values were calculated beforehand in our DFT code, with the same PAW files. A threshold shift is the vacuum step of a blank, which is the same stack with a layer of HfO₂, less this stack's. The learned potential is poor for open 4f shells, so it melted La in place of Pr, and only the DFT relaxation tells the two apart. There Pr is trivalent, with its 4f electrons held in the core, so their levels are left out of the gap. The learned potential is poor for open 4f shells, so it melted Y in place of Tb, and only the DFT relaxation tells the two apart. There Tb is trivalent, with its 4f electrons held in the core, so their levels are left out of the gap.", "check_against_measurements": "This method missed its check: for six elements, differences between mean shifts were 0.32 V off, where 0.25 was allowed and predicting no change gives 0.44. That supports a large change's direction, and not its size. The other quantities are unchecked. No measured shift was compared for Pr. No measured shift was compared for Tb.", "limits": "There is no silicon channel, gate metal or fixed charge, and the layer was put at the interface by hand. The potentials have no explicit long-range electrostatics. PET-MAD's energies favour large dipoles more than r²SCAN's do, so it probably exaggerates differences between layers. The slab's free faces can set its gap. The melt's height is fixed by an assumed volume for each oxide, which the added thickness mostly repeats.", "note": "This is one small glass. Its step scatters from glass to glass by 0.6 to 1.2 V, depending on the layer, so only the mean of many is a prediction. A state's shares are as our DFT code divides it among the atoms, and another division would give other shares.", "caution": "Some of these results are doubtful; see the notes after them.", "zero_of_the_shifts": "The blank only adds HfO₂ to HfO₂, which should shift nothing, yet its vacuum step lies 0.26 ± 0.05 V from that of the stack with no layer, for an unknown cause. So the zero of these shifts is unsure by about that much, and those from the blank were mostly more negative than the measured ones.", "threshold_shift_of_all_cells_V": {"mean": -0.464, "standard_error": 0.074, "cells": 128, "mean_from_the_stack_with_no_layer": -0.199}, "r2SCAN": {"vacuum_step_hafnia_less_silica_eV": -0.448, "slab_gap_eV": 4.065, "highest_filled_state_shares": {"Si": 0.0, "O": 0.96, "Hf": 0.04, "Tb": 0.0, "Pr": 0.0}, "lowest_empty_state_shares": {"Si": 0.0, "O": 0.47, "Hf": 0.52, "Tb": 0.01, "Pr": 0.01}, "threshold_shift_V": -1.178, "largest_force_left_eV_per_angstrom": 0.111, "dopants": {"Pr": {"effective_coordination_number": 5.42, "oxygen_bond_angstrom": 2.404, "share_of_its_oxygens_on_Si": 0.27, "share_of_its_oxygens_on_Hf": 0.55}, "Tb": {"effective_coordination_number": 5.54, "oxygen_bond_angstrom": 2.288, "share_of_its_oxygens_on_Si": 0.48, "share_of_its_oxygens_on_Hf": 0.48}}, "Si_O_Si_bridges": 43, "oxygens_on_one_Si": 10, "O_O_bonds": 0}, "structure_from_the_learned_potentials": {"cell_angstrom": [10.5, 10.5, 29.0], "elements": "Si Si O O Si O O Si O Si Si Si O O O O Si Si O O O O Si O O O O O Si O Si O O O O O Si O Si O Si O O O O O O O O O Si O Si Si Si Si O Si O O O O O Si Si O O O O O O Si O O O O O O Hf O O O O O Hf O O Hf O Hf O O Hf O O O Hf Hf O Hf Hf O O Hf O O O O Hf Hf O Hf Hf Hf O O O O Hf O O O O O O O Hf O Hf Hf O O Hf O O O O Hf Hf Hf O Hf O O O Tb Tb O O O Pr O O O Tb Pr O O O Tb Tb Tb O O", "tags": "10011110111001011101001010100101101010011100011111101000111000010011101011221221211222222111112112122221121222212121111222111111212221212121112211111111111111111111", "positions_angstrom": [[5.614, 4.079, 13.806], [10.06, 7.42, 6.165], [2.42, 7.739, 7.304], [3.496, 8.144, 9.682], [0.232, 2.396, 13.767], [2.491, 3.013, 11.3], [6.416, 5.551, 9.985], [6.4, 3.985, 6.712], [6.851, 0.327, 10.727], [3.228, 1.54, 11.275], [7.821, 1.767, 14.075], [7.18, 6.887, 5.859], [9.618, 8.591, 7.217], [6.883, 9.291, 12.876], [2.889, 2.609, 8.228], [0.459, 9.406, 9.53], [0.956, 3.443, 11.011], [7.402, 4.34, 9.525], [6.654, 5.325, 5.769], [0.597, 5.029, 11.33], [2.307, 5.9, 5.508], [6.117, 7.909, 5.128], [5.12, 5.187, 10.902], [0.992, 3.598, 6.702], [4.222, 4.323, 9.842], [8.722, 7.001, 5.299], [9.722, 7.176, 10.138], [6.251, 1.048, 8.275], [8.091, 9.01, 7.582], [5.796, 4.559, 12.24], [3.432, 8.661, 8.154], [2.07, 0.579, 10.522], [3.38, 0.904, 12.726], [0.709, 1.144, 8.149], [0.63, 3.294, 9.427], [4.889, 4.062, 7.281], [9.61, 5.822, 11.042], [2.571, 5.163, 7.982], [4.986, 8.916, 5.753], [3.87, 8.936, 12.233], [1.502, 0.054, 9.068], [0.937, 1.026, 14.272], [0.806, 8.001, 5.261], [0.138, 6.085, 6.926], [6.625, 2.439, 6.13], [8.287, 1.046, 12.715], [6.874, 2.89, 10.048], [6.312, 5.136, 14.896], [0.119, 2.577, 12.142], [8.822, 4.692, 10.193], [3.363, 7.751, 11.274], [2.778, 10.134, 8.146], [9.55, 8.781, 10.038], [1.266, 2.675, 8.036], [3.678, 4.028, 8.348], [6.469, 0.862, 6.651], [1.842, 7.55, 11.846], [7.763, 10.232, 11.921], [6.557, 2.724, 13.907], [7.447, 4.266, 7.911], [7.717, 10.283, 6.594], [4.834, 8.659, 7.36], [3.55, 8.438, 5.067], [6.124, 1.459, 9.848], [1.484, 5.181, 6.756], [7.299, 7.582, 7.344], [4.593, 1.56, 10.386], [8.255, 9.253, 9.16], [9.212, 2.567, 14.489], [5.354, 0.035, 5.726], [4.253, 6.416, 11.441], [2.321, 7.546, 5.689], [8.386, 4.485, 17.912], [5.458, 8.17, 15.002], [3.636, 4.424, 23.882], [6.082, 7.918, 23.93], [8.9, 1.905, 17.282], [6.401, 6.166, 22.118], [7.518, 0.918, 22.398], [2.283, 1.973, 17.124], [3.68, 6.163, 21.922], [9.822, 5.966, 15.436], [10.03, 6.462, 19.051], [8.935, 9.666, 21.921], [7.519, 4.417, 22.404], [8.889, 7.918, 23.879], [3.635, 0.919, 23.873], [2.27, 7.915, 22.4], [6.077, 0.914, 23.923], [1.699, 2.826, 19.169], [2.218, 0.859, 20.212], [10.305, 2.46, 19.454], [10.386, 7.83, 15.999], [1.987, 4.542, 20.21], [8.883, 0.92, 23.874], [4.959, 8.426, 19.706], [1.48, 6.174, 18.914], [10.183, 6.166, 23.507], [6.288, 2.644, 18.397], [2.27, 4.417, 22.404], [4.935, 9.664, 23.501], [6.4, 2.668, 22.116], [1.155, 9.667, 22.12], [4.512, 1.722, 17.461], [2.854, 9.7, 17.71], [6.08, 4.413, 23.933], [1.376, 7.349, 17.262], [8.929, 2.671, 21.922], [4.932, 6.165, 23.509], [2.267, 0.918, 22.402], [3.68, 2.674, 21.923], [8.227, 6.105, 19.652], [7.521, 7.916, 22.403], [5.299, 2.628, 20.234], [1.151, 6.166, 22.113], [3.722, 2.722, 19.065], [6.366, 6.235, 18.679], [7.584, 7.954, 20.304], [8.413, 2.618, 19.191], [8.887, 4.424, 23.879], [3.683, 9.664, 21.917], [1.15, 2.667, 22.112], [2.736, 9.35, 14.803], [2.404, 7.755, 20.14], [5.158, 4.52, 20.381], [0.407, 8.167, 14.143], [2.029, 0.207, 16.136], [7.452, 9.916, 18.051], [10.182, 9.665, 23.509], [4.622, 6.372, 19.88], [0.832, 7.914, 23.929], [0.826, 0.918, 23.931], [4.932, 2.666, 23.508], [7.793, 4.258, 20.335], [0.83, 4.414, 23.93], [7.291, 1.125, 20.293], [3.639, 7.917, 23.872], [3.212, 9.685, 19.671], [10.181, 2.667, 23.506], [8.625, 10.498, 16.633], [4.908, 0.455, 19.315], [6.584, 9.678, 19.744], [6.406, 9.665, 22.11], [8.929, 6.168, 21.921], [2.491, 6.056, 14.996], [4.892, 10.012, 13.951], [1.722, 9.608, 12.898], [8.496, 8.49, 15.905], [7.428, 0.631, 15.148], [4.078, 3.771, 13.991], [3.623, 7.583, 16.278], [9.16, 9.46, 11.478], [0.893, 3.718, 14.454], [3.589, 6.057, 18.256], [2.783, 4.012, 15.642], [7.414, 7.301, 14.178], [1.215, 4.364, 17.669], [4.64, 3.472, 16.598], [4.208, 0.672, 15.822], [6.3, 4.633, 17.217], [9.902, 4.006, 16.447], [0.878, 6.107, 13.494], [9.164, 6.185, 12.533], [0.134, 9.958, 16.558]]}, "structure_after_r2SCAN": {"cell_angstrom": [10.5, 10.5, 29.0], "elements": "Si Si O O Si O O Si O Si Si Si O O O O Si Si O O O O Si O O O O O Si O Si O O O O O Si O Si O Si O O O O O O O O O Si O Si Si Si Si O Si O O O O O Si Si O O O O O O Si O O O O O O Hf O O O O O Hf O O Hf O Hf O O Hf O O O Hf Hf O Hf Hf O O Hf O O O O Hf Hf O Hf Hf Hf O O O O Hf O O O O O O O Hf O Hf Hf O O Hf O O O O Hf Hf Hf O Hf O O O Tb Tb O O O Pr O O O Tb Pr O O O Tb Tb Tb O O", "tags": "10011110111001011101001010100101101010011100011111101000111000010011101011221221211222222111112112122221121222212121111222111111212221212121112211111111111111111111", "positions_angstrom": [[5.642, 4.248, 13.662], [10.06, 7.42, 6.165], [2.42, 7.739, 7.304], [3.537, 8.151, 9.657], [0.185, 2.586, 13.632], [2.454, 3.105, 11.215], [6.382, 5.64, 9.848], [6.4, 3.985, 6.712], [6.804, 0.358, 10.702], [3.218, 1.649, 11.216], [7.789, 1.924, 13.921], [7.18, 6.887, 5.859], [9.618, 8.591, 7.217], [6.955, 9.351, 12.82], [2.889, 2.609, 8.228], [0.492, 9.41, 9.512], [0.926, 3.56, 10.934], [7.365, 4.384, 9.511], [6.654, 5.325, 5.769], [0.571, 5.146, 11.239], [2.307, 5.9, 5.508], [6.117, 7.909, 5.128], [5.127, 5.293, 10.829], [0.992, 3.598, 6.702], [4.215, 4.377, 9.829], [8.722, 7.001, 5.299], [9.682, 7.23, 10.055], [6.251, 1.048, 8.275], [8.091, 9.01, 7.582], [5.915, 4.699, 12.108], [3.432, 8.661, 8.154], [2.066, 0.638, 10.501], [3.398, 1.04, 12.665], [0.709, 1.144, 8.149], [0.599, 3.356, 9.364], [4.889, 4.062, 7.281], [9.563, 5.897, 10.981], [2.571, 5.163, 7.982], [4.986, 8.916, 5.753], [3.89, 9.056, 12.153], [1.513, 0.07, 9.061], [0.922, 1.24, 14.132], [0.806, 8.001, 5.261], [0.138, 6.085, 6.926], [6.625, 2.439, 6.13], [8.286, 1.172, 12.589], [6.84, 2.938, 10.035], [6.385, 5.277, 14.736], [0.05, 2.694, 12.009], [8.78, 4.734, 10.183], [3.386, 7.831, 11.254], [2.778, 10.134, 8.146], [9.56, 8.836, 10.005], [1.266, 2.675, 8.036], [3.678, 4.028, 8.348], [6.469, 0.862, 6.651], [1.851, 7.668, 11.77], [7.79, 10.311, 11.861], [6.509, 2.847, 13.743], [7.447, 4.266, 7.911], [7.717, 10.283, 6.594], [4.834, 8.659, 7.36], [3.55, 8.438, 5.067], [6.107, 1.504, 9.828], [1.484, 5.181, 6.756], [7.299, 7.582, 7.344], [4.562, 1.64, 10.303], [8.259, 9.312, 9.14], [9.165, 2.742, 14.339], [5.354, 0.035, 5.726], [4.26, 6.488, 11.434], [2.321, 7.546, 5.689], [8.351, 4.778, 17.731], [5.458, 8.303, 14.906], [3.605, 4.742, 23.653], [6.05, 8.237, 23.701], [8.806, 2.17, 17.084], [6.37, 6.485, 21.889], [7.487, 1.237, 22.169], [2.26, 2.243, 16.909], [3.649, 6.482, 21.693], [9.768, 6.241, 15.281], [9.993, 6.769, 18.837], [8.904, 9.984, 21.692], [7.488, 4.736, 22.175], [8.858, 8.237, 23.65], [3.604, 1.238, 23.644], [2.238, 8.234, 22.171], [6.045, 1.232, 23.694], [1.68, 3.117, 18.942], [2.195, 1.167, 19.986], [10.282, 2.722, 19.171], [10.368, 8.112, 15.843], [1.956, 4.833, 19.995], [8.852, 1.239, 23.645], [4.928, 8.731, 19.523], [1.436, 6.457, 18.711], [10.152, 6.484, 23.278], [6.266, 2.937, 18.197], [2.239, 4.736, 22.175], [4.903, 9.983, 23.272], [6.369, 2.987, 21.887], [1.124, 9.985, 21.891], [4.522, 1.983, 17.263], [2.811, 9.93, 17.521], [6.049, 4.732, 23.704], [1.335, 7.629, 17.092], [8.897, 2.99, 21.693], [4.901, 6.483, 23.28], [2.235, 1.237, 22.173], [3.648, 2.993, 21.694], [8.193, 6.422, 19.453], [7.49, 8.234, 22.174], [5.247, 2.957, 20.027], [1.12, 6.484, 21.884], [3.702, 3.026, 18.831], [6.341, 6.578, 18.494], [7.566, 8.276, 20.09], [8.376, 2.917, 18.995], [8.856, 4.742, 23.65], [3.652, 9.982, 21.688], [1.118, 2.985, 21.883], [2.726, 9.564, 14.672], [2.388, 8.036, 19.916], [5.138, 4.842, 20.139], [0.362, 8.406, 13.976], [2.015, 0.464, 15.959], [7.404, 10.184, 17.854], [10.151, 9.984, 23.28], [4.579, 6.698, 19.666], [0.8, 8.233, 23.7], [0.794, 1.237, 23.702], [4.9, 2.985, 23.28], [7.75, 4.57, 20.117], [0.799, 4.733, 23.701], [7.264, 1.425, 20.074], [3.608, 8.236, 23.643], [3.184, 9.982, 19.466], [10.15, 2.986, 23.278], [8.603, 10.747, 16.468], [4.869, 0.741, 19.083], [6.548, 9.982, 19.546], [6.374, 9.984, 21.881], [8.898, 6.487, 21.692], [2.462, 6.292, 14.858], [4.944, 10.16, 13.868], [1.72, 9.781, 12.755], [8.472, 8.728, 15.787], [7.366, 0.795, 14.987], [4.083, 4.035, 13.783], [3.565, 7.85, 16.134], [9.2, 9.569, 11.417], [0.836, 3.94, 14.261], [3.58, 6.326, 18.028], [2.758, 4.237, 15.457], [7.468, 7.412, 14.125], [1.19, 4.652, 17.467], [4.643, 3.701, 16.359], [4.197, 0.889, 15.66], [6.247, 4.929, 17.067], [9.858, 4.243, 16.278], [0.842, 6.313, 13.385], [9.103, 6.309, 12.448], [0.11, 10.224, 16.39]]}, "notes_on_the_results": {"known_limit": "Where our DFT code holds a lanthanide's 4f shell in the core, it uses pslibrary's PAW files with an added f projector. That projector was set by agreement with VASP, so a repeat in VASP isn't wholly independent. "}, "run_times": ["melt and quench of 2 cells with the learned potential PET-MAD, 64 runs (164 atoms): 2,642 to 5,636 s each on 4 vCPUs (AMD EPYC, Intel Xeon).", "r²SCAN relaxation in our DFT code, 128 runs (164 atoms): 145 to 1,518 s each on 16 vCPUs (AMD EPYC, Intel Xeon).", "HSE06 single point in our DFT code, 4 runs (164 atoms): 459 to 726 s each on 16 vCPUs (AMD EPYC)."]}